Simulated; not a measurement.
{"material": "Bi(0001) on TaC(110) (rock salt structure)", "family": "metal films on conducting carbides and nitrides", "design": {"metal": "Bi(0001)", "substrate": "TaC(110)"}, "interface": "Bi(0001) on TaC(110) (rock salt structure)", "metal_structure": "α-arsenic", "model": "A clean film on a clean face, at 0 K. It is strained to a common cell with at least six of its atoms to a layer, and never to a smaller one or a multiple of that, even where the two lattices match, so it usually meets the face at many different sites. The work of adhesion is the work to part them, or twice the metal's surface energy if that is less. The contact angle follows from it by the Young–Dupré equation.", "method": "r²SCAN+rVV10 with PAW at 450 eV, in the DFT code. The learned potential PET-MAD searched for the face's reconstruction and the film's placing, and DFT relaxed the lowest that it found, with the ceramic's lower half held and the film's outer layers rigid. There is no dipole correction. Each material's crystal and surface energy, and an insulator's band edges, were calculated once beforehand, and aren't among this design's timed runs.", "check_against_measurements": {"summary": "The work of adhesion was compared with published wetting, mostly read at second hand (Samsonov 1980, Xiao 1996, Nicholas 1998, Frage 2002, and others). Nearly all is of liquid drops, whose works were divided by 0.78, the median ratio of the liquids' measured tensions to the calculated surface energies. Only six pairs on these crystals were scored, too few for a verdict. Changes between Ag, Cu, Co and Ni on TiN were 0.89 J/m² off, against 1.68 for predicting none. The one change of substrate was 2.7 J/m² off, against a single doubtful angle for Co on ZrN, so the least change is supported only for a change of metal. On TiN and TiC, Ag, Cu, Co and Sn came out 0.5 to 1.2 J/m² too high. Pairs that reacted in the laboratory or were disputed were left out, though some are allowed here, such as Co on TiC. The angle was not scored, and the height is unchecked. Those six are all on the rock salt structure. Two that were found later, Cu on Mo₂C and Ag on Ti₂SnC, were missed by 0.1 and 0.2 J/m². The second was calculated to wet fully, so its value is just twice silver's surface energy. The other structures are unchecked, as are films of Sb, Bi and compounds.", "properties": {"work of adhesion": {"bar": "missed, with an error in a change of 1.30 J/m² where at most 0.45 was allowed, on 4 independent changes where 8 were needed", "least_change_taken_as_resolved": "1.5 J/m²"}}}, "known_limit": "The work to part is the strained film's, while the metal's surface energy is the unstrained one. The contact angle, the cap on the work of adhesion and any interface energy therefore mix the two, and may be biased where the strain changes the film's area by over 5%, as it does in this cell. The size of that bias wasn't calculated.", "warnings": ["There is no spin–orbit coupling, which weakens the bonds of metallic bismuth, and lowers the conduction edge of a compound of lead or bismuth."], "work_of_adhesion_J_per_m2": 0.62, "work_to_part_J_per_m2": 1.37, "work_to_part_before_sides_relax_J_per_m2": 1.51, "work_to_part_by_PET_MAD_J_per_m2": 0.98, "given_back_as_sides_relax_J_per_m2": {"film": 0.11, "ceramic": 0.04}, "contact_angle_degrees": 0, "metal_surface_energy_J_per_m2": 0.31, "ceramic_surface_energy_mean_of_both_faces_J_per_m2": 3.75, "first_layer_above_highest_ceramic_atom_angstrom": 2.37, "first_layer_to_nearest_ceramic_atom": {"Bi–C": {"least_angstrom": 2.69, "mean_angstrom": 2.87, "film_atoms": 6, "film_atoms_near_the_least": 6, "near_means_within_angstrom": 0.35}, "Bi–Ta": {"least_angstrom": 2.91, "mean_angstrom": 2.98, "film_atoms": 6, "film_atoms_near_the_least": 6, "near_means_within_angstrom": 0.35}}, "in_the_top_angstrom_of_a_cell_of_the_bare_face": "1 C and 1 Ta", "area_angstrom2": 98.2, "film_principal_strains": [-0.0147, -0.0614], "angle_as_laid_between_film_shortest_in_plane_bond_and_face_shortest_repeat_degrees": 31.2, "k_mesh": [6, 1, 1], "crystals": ["Bi is indexed in R-3m, with a = 4.521 Å, c = 12.034 Å, as DFT relaxed it. It started from the Crystallography Open Database's entry 9009658, which PET-MAD relaxed first."], "structure_relaxed_by_PET_MAD": {"cell_angstrom": [[0.0, 4.454, 0.0], [-22.047, 0.0, 0.0], [0.0, 0.0, 31.426]], "elements": ["C", "C", "C", "C", "C", "C", "C", "Ta", "Ta", "Ta", "Ta", "Ta", "Ta", "Ta", "C", "C", "C", "C", "C", "C", "C", "Ta", "Ta", "Ta", "Ta", "Ta", "Ta", "Ta", "C", "C", "C", "C", "C", "C", "C", "Ta", "Ta", "Ta", "Ta", "Ta", "Ta", "Ta", "C", "C", "C", "C", "C", "C", "C", "Ta", "Ta", "Ta", "Ta", "Ta", "Ta", "Ta", "C", "C", "C", "C", "C", "C", "C", "Ta", "Ta", "Ta", "Ta", "Ta", "Ta", "Ta", "C", "C", "C", "C", "C", "C", "C", "Ta", "Ta", "Ta", "Ta", "Ta", "Ta", "Ta", "Bi", "Bi", "Bi", "Bi", "Bi", "Bi", "Bi", "Bi", "Bi", "Bi", "Bi", "Bi", "Bi", "Bi", "Bi", "Bi", "Bi", "Bi", "Bi", "Bi", "Bi", "Bi", "Bi", "Bi", "Bi", "Bi", "Bi", "Bi", "Bi", "Bi", "Bi", "Bi", "Bi", "Bi", "Bi", "Bi"], "positions_angstrom": [[-18.897, 2.229, 5.5], [-15.748, 2.229, 5.5], [-12.598, 2.229, 5.5], [-9.448, 2.229, 5.5], [-6.299, 2.229, 5.5], [-3.149, 2.229, 5.5], [-22.047, 2.229, 5.5], [-18.897, 0.002, 5.688], [-15.748, 0.002, 5.688], [-12.598, 0.002, 5.688], [-9.448, 0.002, 5.688], [-6.299, 0.002, 5.688], [-3.149, 0.002, 5.688], [-22.047, 0.002, 5.688], [-17.323, 0.002, 7.068], [-14.173, 0.002, 7.068], [-11.023, 0.002, 7.068], [-7.874, 0.002, 7.068], [-4.724, 0.002, 7.068], [-1.574, 0.002, 7.068], [-20.472, 0.002, 7.068], [-17.322, 2.229, 6.974], [-14.173, 2.229, 6.974], [-11.023, 2.229, 6.974], [-7.874, 2.229, 6.974], [-4.724, 2.229, 6.974], [-1.574, 2.229, 6.974], [-20.472, 2.229, 6.974], [-18.898, 2.227, 8.652], [-15.748, 2.227, 8.652], [-12.599, 2.227, 8.652], [-9.449, 2.227, 8.652], [-6.299, 2.227, 8.652], [-3.15, 2.227, 8.652], [0.0, 2.227, 8.652], [-18.898, 0.0, 8.652], [-15.748, 0.0, 8.652], [-12.599, 0.0, 8.652], [-9.449, 0.0, 8.652], [-6.299, 0.0, 8.652], [-3.15, 0.0, 8.652], [0.0, 0.0, 8.652], [-17.321, 0.007, 10.23], [-14.187, -0.004, 10.222], [-11.017, -0.005, 10.222], [-7.878, 0.005, 10.228], [-4.728, 0.001, 10.223], [-1.574, 0.009, 10.22], [-20.468, 0.001, 10.226], [-17.326, 2.233, 10.234], [-14.173, 2.224, 10.236], [-11.021, 2.223, 10.226], [-7.871, 2.23, 10.223], [-4.724, 2.23, 10.209], [-1.577, 2.233, 10.207], [-20.475, 2.23, 10.221], [-18.906, 2.237, 11.839], [-15.752, 2.225, 11.848], [-12.595, 2.223, 11.83], [-9.449, 2.221, 11.841], [-6.295, 2.233, 11.83], [-3.151, 2.236, 11.821], [-22.048, 2.235, 11.826], [-18.884, 0.012, 11.867], [-15.748, -0.004, 11.874], [-12.61, -0.004, 11.805], [-9.465, -0.009, 11.876], [-6.318, 0.007, 11.875], [-3.152, 0.009, 11.868], [-22.035, 0.007, 11.869], [-17.323, -0.034, 13.409], [-14.164, -0.006, 13.404], [-11.042, 0.026, 13.397], [-7.878, -0.06, 13.399], [-4.723, 0.076, 13.381], [-1.573, -0.057, 13.376], [-20.475, 0.073, 13.39], [-17.32, 2.275, 13.252], [-14.167, 2.199, 13.246], [-11.043, 2.191, 13.233], [-7.889, 2.262, 13.23], [-4.731, 2.205, 13.211], [-1.572, 2.277, 13.206], [-20.466, 2.193, 13.235], [-15.97, 5.776, 15.76], [-12.503, 3.771, 15.547], [-8.844, 5.759, 15.852], [-5.1, 3.293, 15.92], [-1.332, 5.752, 15.933], [-19.632, 3.335, 15.838], [-17.095, 3.509, 17.52], [-13.516, 6.094, 17.607], [-10.108, 3.512, 17.5], [-6.338, 5.518, 17.594], [-2.576, 3.532, 17.61], [-20.826, 5.589, 17.571], [-18.292, 5.701, 20.302], [-14.618, 3.474, 20.302], [-10.943, 5.701, 20.302], [-7.269, 3.474, 20.302], [-3.594, 5.701, 20.302], [0.081, 3.474, 20.302], [-15.843, 5.701, 21.915], [-12.168, 3.474, 21.915], [-8.493, 5.701, 21.915], [-4.819, 3.474, 21.915], [-1.144, 5.701, 21.915], [-19.517, 3.474, 21.915], [-17.068, 3.474, 24.313], [-13.393, 5.701, 24.313], [-9.718, 3.474, 24.313], [-6.044, 5.701, 24.313], [-2.369, 3.474, 24.313], [-20.742, 5.701, 24.313], [-18.292, 5.701, 25.926], [-14.618, 3.474, 25.926], [-10.943, 5.701, 25.926], [-7.269, 3.474, 25.926], [-3.594, 5.701, 25.926], [0.081, 3.474, 25.926]]}, "structure_relaxed_by_DFT": {"cell_angstrom": [[0.0, 4.454, 0.0], [-22.047, 0.0, 0.0], [0.0, 0.0, 31.426]], "elements": ["C", "C", "C", "C", "C", "C", "C", "Ta", "Ta", "Ta", "Ta", "Ta", "Ta", "Ta", "C", "C", "C", "C", "C", "C", "C", "Ta", "Ta", "Ta", "Ta", "Ta", "Ta", "Ta", "C", "C", "C", "C", "C", "C", "C", "Ta", "Ta", "Ta", "Ta", "Ta", "Ta", "Ta", "C", "C", "C", "C", "C", "C", "C", "Ta", "Ta", "Ta", "Ta", "Ta", "Ta", "Ta", "C", "C", "C", "C", "C", "C", "C", "Ta", "Ta", "Ta", "Ta", "Ta", "Ta", "Ta", "C", "C", "C", "C", "C", "C", "C", "Ta", "Ta", "Ta", "Ta", "Ta", "Ta", "Ta", "Bi", "Bi", "Bi", "Bi", "Bi", "Bi", "Bi", "Bi", "Bi", "Bi", "Bi", "Bi", "Bi", "Bi", "Bi", "Bi", "Bi", "Bi", "Bi", "Bi", "Bi", "Bi", "Bi", "Bi", "Bi", "Bi", "Bi", "Bi", "Bi", "Bi", "Bi", "Bi", "Bi", "Bi", "Bi", "Bi"], "positions_angstrom": [[-18.897, 2.229, 5.5], [-15.748, 2.229, 5.5], [-12.598, 2.229, 5.5], [-9.448, 2.229, 5.5], [-6.299, 2.229, 5.5], [-3.149, 2.229, 5.5], [-22.047, 2.229, 5.5], [-18.897, 0.002, 5.688], [-15.748, 0.002, 5.688], [-12.598, 0.002, 5.688], [-9.448, 0.002, 5.688], [-6.299, 0.002, 5.688], [-3.149, 0.002, 5.688], [-22.047, 0.002, 5.688], [-17.323, 0.002, 7.068], [-14.173, 0.002, 7.068], [-11.023, 0.002, 7.068], [-7.874, 0.002, 7.068], [-4.724, 0.002, 7.068], [-1.574, 0.002, 7.068], [-20.472, 0.002, 7.068], [-17.322, 2.229, 6.974], [-14.173, 2.229, 6.974], [-11.023, 2.229, 6.974], [-7.874, 2.229, 6.974], [-4.724, 2.229, 6.974], [-1.574, 2.229, 6.974], [-20.472, 2.229, 6.974], [-18.898, 2.227, 8.652], [-15.748, 2.227, 8.652], [-12.599, 2.227, 8.652], [-9.449, 2.227, 8.652], [-6.299, 2.227, 8.652], [-3.15, 2.227, 8.652], [0.0, 2.227, 8.652], [-18.898, 0.0, 8.652], [-15.748, 0.0, 8.652], [-12.599, 0.0, 8.652], [-9.449, 0.0, 8.652], [-6.299, 0.0, 8.652], [-3.15, 0.0, 8.652], [0.0, 0.0, 8.652], [-17.32, -0.004, 10.227], [-14.18, 0.0, 10.226], [-11.022, -0.001, 10.226], [-7.877, -0.004, 10.226], [-4.726, 0.004, 10.222], [-1.574, -0.004, 10.22], [-20.471, 0.005, 10.222], [-17.323, 2.22, 10.265], [-14.177, 2.229, 10.267], [-11.021, 2.226, 10.266], [-7.871, 2.222, 10.253], [-4.721, 2.234, 10.241], [-1.573, 2.221, 10.239], [-20.476, 2.237, 10.249], [-18.907, 2.232, 11.823], [-15.758, 2.224, 11.836], [-12.6, 2.226, 11.827], [-9.44, 2.22, 11.828], [-6.29, 2.233, 11.814], [-3.147, 2.23, 11.816], [-22.046, 2.228, 11.818], [-18.886, 0.007, 11.875], [-15.747, -0.006, 11.891], [-12.607, -0.0, 11.85], [-9.455, -0.009, 11.883], [-6.31, 0.005, 11.89], [-3.146, 0.001, 11.892], [-22.039, 0.002, 11.889], [-17.329, -0.018, 13.381], [-14.165, 0.004, 13.395], [-11.031, 0.026, 13.391], [-7.872, -0.049, 13.368], [-4.72, 0.075, 13.352], [-1.573, -0.055, 13.342], [-20.472, 0.045, 13.36], [-17.33, 2.247, 13.255], [-14.178, 2.218, 13.25], [-11.032, 2.183, 13.242], [-7.88, 2.264, 13.23], [-4.726, 2.19, 13.219], [-1.565, 2.261, 13.221], [-20.46, 2.2, 13.234], [-15.933, 5.686, 15.757], [-12.512, 3.686, 15.492], [-8.973, 5.745, 15.789], [-5.096, 3.373, 15.871], [-1.262, 5.799, 15.962], [-19.51, 3.502, 15.743], [-17.075, 3.383, 17.58], [-13.477, 5.989, 17.601], [-10.162, 3.489, 17.507], [-6.413, 5.579, 17.492], [-2.575, 3.569, 17.57], [-20.738, 5.774, 17.544], [-18.322, 5.712, 20.104], [-14.648, 3.485, 20.104], [-10.973, 5.712, 20.104], [-7.298, 3.485, 20.104], [-3.624, 5.712, 20.104], [0.051, 3.485, 20.104], [-15.872, 5.712, 21.716], [-12.198, 3.485, 21.716], [-8.523, 5.712, 21.716], [-4.849, 3.485, 21.716], [-1.174, 5.712, 21.716], [-19.547, 3.485, 21.716], [-17.097, 3.485, 24.115], [-13.423, 5.712, 24.115], [-9.748, 3.485, 24.115], [-6.073, 5.712, 24.115], [-2.399, 3.485, 24.115], [-20.772, 5.712, 24.115], [-18.322, 5.712, 25.728], [-14.648, 3.485, 25.728], [-10.973, 5.712, 25.728], [-7.298, 3.485, 25.728], [-3.624, 5.712, 25.728], [0.051, 3.485, 25.728]]}, "work_of_adhesion_is_capped": "The calculated work to part is larger than the metal's own work of cohesion, so the work of adhesion is the latter. The work to part is the interface's, and a margin of under about 0.1 J/m² doesn't settle which would break first.", "run_times": ["search of a film's placings with PET-MAD (120 atoms): 112 s on 16 vCPUs (AMD EPYC).", "r²SCAN+rVV10 relaxation of a slab, 5 runs (36 to 120 atoms): 48 to 500 s each on 16 vCPUs (AMD EPYC, Intel Xeon)."]}